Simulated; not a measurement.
{"formula": "Sr6YMn(BO3)6", "space_group": "P-1", "property": "phonon spectrum", "method": {"name": "harmonic phonons by finite displacements in r²SCAN+U", "program": "The DFT code for the forces and phonopy 4.13 for the interpolation, with our own scripts for the force constants and sums", "known_error": "In our tests of r²SCAN on magnetic insulators, mostly with a U, the highest optical frequency at Γ, without any longitudinal shift, was typically 1% from the measured one and at worst 35% (17 crystals), and the entropy, which lacks the spins' part, up to 22% too low (4)."}, "notes": ["The force constants are from frozen waves at 8 distinct wavevectors, on a superlattice that is at least 15 Å across.", "The LO–TO splitting is from Born charges and ε∞ found by perturbation theory with PBEsol+U, on the crystal as relaxed in PBEsol+U, with a U of 3.9 eV on Mn, so the longitudinal modes and the highest frequency are less sure than the rest.", "The optical frequencies at Γ are without the shift of the longitudinal modes.", "The sums over the modes are given whether or not the crystal survives to each temperature, and leave out anharmonicity, thermal expansion and the spins' part.", "An instability between the calculated wavevectors could be missed, as could a weak one to a uniform strain.", "The Debye temperature is that of a Debye spectrum with the same mean frequency, and can lie far from the usual one, which rests on the sound waves.", "The dispersion's lines are in the reciprocal axes of the conventional cell, and run from Γ up to the wave that doubles the primitive cell. A point with * is interpolated, which is least sure for the lowest branches, and can make a real mode imaginary. At ζ = 0 the longitudinal modes have their shift for that direction. Only the lowest and the highest modes are listed, and … stands for the rest.", "Wavevectors q are in the reciprocal axes of the conventional cell.", "The remaining notes are on the crystal's structure and ground state.", "In our tests on oxides, the gap in r²SCAN with a U missed measured ones by 0.5 eV on average, and was about as often too wide as too narrow.", "r²SCAN+U can choose the wrong magnetic order, or give one to a crystal that really has none.", "With a U, an order of the d orbitals can distort a crystal far more than it really does."], "caution": "Some of these results are doubtful; see the notes after them.", "structure": {"cell": {"a": 7.629, "b": 7.636, "c": 7.786, "alpha": 104.65, "beta": 105.67, "gamma": 105.36}, "sites": [["Sr", "2i", 0.1648, 0.2639, 0.6536], ["Sr", "2i", 0.2703, 0.6494, 0.1625], ["Sr", "2i", 0.3487, 0.8311, 0.7356], ["Y", "1a", 0, 0, 0], ["Mn", "1h", 0.5, 0.5, 0.5], ["B", "2i", 0.0518, 0.3743, 0.2978], ["B", "2i", 0.2968, 0.0498, 0.3782], ["B", "2i", 0.3793, 0.2985, 0.0398], ["O", "2i", 0.008, 0.819, 0.7219], ["O", "2i", 0.0679, 0.5523, 0.8009], ["O", "2i", 0.183, 0.2779, 0.985], ["O", "2i", 0.2015, 0.9302, 0.4528], ["O", "2i", 0.2345, 0.5003, 0.4315], ["O", "2i", 0.2786, 0.9899, 0.1892], ["O", "2i", 0.4284, 0.2346, 0.4993], ["O", "2i", 0.442, 0.1862, 0.9215], ["O", "2i", 0.4926, 0.5627, 0.7892]], "relaxed_in": "r²SCAN+U (U = 1.7 eV on Mn)", "starting_structure": "a calculated one from the Materials Cloud three-dimensional crystals database, as copied in the data set Massive Atomic Diversity"}, "values": {"has_imaginary_modes": false, "highest_frequency_cm-1": 1359, "optical_frequencies_at_gamma_cm-1": [92, 97, 100, 100, 105, 106, 110, 113, 123, 124, 131, 136, 147, 150, 151, 155, 157, 166, 166, 171, 178, 184, 187, 192, 193, 195, 200, 205, 210, 211, 216, 217, 219, 226, 229, 237, 238, 248, 249, 254, 260, 270, 276, 286, 291, 296, 298, 303, 328, 333, 335, 340, 349, 363, 370, 404, 428, 572, 575, 577, 579, 589, 589, 591, 594, 602, 610, 620, 630, 734, 747, 750, 756, 762, 773, 923, 924, 927, 933, 937, 939, 1157, 1177, 1202, 1211, 1225, 1268, 1296, 1307, 1311, 1312, 1318, 1321], "highest_longitudinal_frequency_at_gamma_cm-1": 1355, "frequencies_at_zone_boundary_cm-1": {"q = (0, 1/2, 0)": [65, 73, 75, 84, 88, 94, 97, 108, 112, 115, 121, 121, 124, 128, 136, 141, 142, 144, 147, 156, 162, 166, 167, 173, 180, 184, 190, 194, 195, 200, 205, 205, 214, 219, 219, 226, 227, 236, 238, 243, 245, 256, 260, 261, 275, 281, 288, 290, 300, 305, 313, 329, 335, 343, 351, 353, 382, 384, 401, 428, 569, 575, 577, 582, 587, 589, 595, 598, 598, 618, 619, 628, 735, 746, 753, 761, 764, 773, 921, 923, 926, 935, 938, 940, 1174, 1181, 1215, 1222, 1234, 1254, 1288, 1308, 1315, 1316, 1347, 1349], "q = (1/2, 0, 0)": [66, 74, 74, 80, 92, 94, 95, 108, 110, 115, 120, 123, 124, 129, 133, 138, 145, 147, 148, 150, 163, 166, 169, 174, 178, 185, 187, 190, 202, 204, 207, 208, 213, 218, 224, 225, 230, 233, 239, 242, 246, 249, 259, 261, 278, 282, 285, 286, 294, 310, 314, 335, 338, 339, 341, 348, 381, 388, 407, 428, 568, 572, 577, 581, 588, 590, 592, 596, 606, 616, 620, 628, 739, 749, 751, 755, 766, 771, 922, 923, 926, 935, 938, 940, 1172, 1187, 1193, 1215, 1270, 1285, 1290, 1295, 1301, 1316, 1333, 1341], "q = (0, 0, 1/2)": [66, 69, 76, 80, 90, 92, 97, 110, 110, 112, 120, 123, 123, 132, 133, 143, 145, 146, 147, 157, 160, 165, 169, 175, 178, 185, 185, 194, 198, 203, 206, 208, 213, 218, 219, 226, 231, 234, 238, 239, 242, 248, 256, 263, 270, 279, 290, 300, 304, 306, 324, 333, 335, 337, 352, 353, 370, 384, 404, 427, 572, 575, 575, 580, 587, 589, 591, 597, 607, 613, 617, 631, 735, 749, 755, 756, 763, 774, 921, 925, 926, 933, 938, 939, 1161, 1194, 1212, 1220, 1241, 1246, 1286, 1298, 1313, 1322, 1347, 1356], "q = (1/2, 1/2, 0)": [68, 75, 83, 87, 87, 93, 95, 103, 106, 113, 115, 121, 124, 132, 137, 142, 143, 144, 145, 155, 160, 165, 171, 172, 176, 179, 181, 187, 192, 201, 208, 214, 217, 221, 229, 233, 235, 236, 238, 243, 246, 257, 262, 271, 276, 278, 282, 287, 294, 297, 309, 329, 341, 346, 348, 359, 359, 370, 422, 429, 568, 575, 581, 583, 588, 592, 592, 595, 599, 616, 620, 624, 736, 752, 754, 754, 766, 773, 921, 922, 928, 936, 937, 941, 1161, 1172, 1190, 1212, 1236, 1271, 1300, 1306, 1310, 1324, 1337, 1343], "q = (1/2, 0, 1/2)": [72, 74, 80, 83, 85, 94, 94, 102, 111, 111, 115, 121, 123, 129, 138, 140, 143, 144, 149, 162, 162, 165, 170, 176, 177, 179, 185, 188, 196, 202, 208, 208, 217, 220, 224, 226, 229, 232, 238, 245, 249, 252, 260, 275, 276, 284, 284, 287, 288, 302, 312, 331, 341, 341, 348, 356, 359, 389, 415, 427, 571, 575, 578, 580, 588, 589, 595, 595, 602, 614, 619, 628, 736, 747, 751, 764, 764, 774, 923, 925, 926, 933, 938, 939, 1166, 1179, 1195, 1212, 1228, 1269, 1286, 1301, 1315, 1325, 1342, 1349], "q = (0, 1/2, 1/2)": [73, 74, 82, 84, 88, 92, 93, 102, 109, 114, 118, 118, 124, 129, 138, 140, 145, 148, 150, 155, 158, 168, 173, 175, 176, 177, 179, 188, 197, 205, 205, 209, 213, 218, 225, 228, 231, 237, 237, 247, 248, 250, 265, 268, 278, 280, 284, 294, 297, 297, 302, 324, 340, 350, 351, 358, 361, 383, 414, 426, 574, 578, 578, 580, 588, 589, 594, 597, 598, 617, 618, 624, 736, 746, 755, 758, 766, 775, 921, 925, 927, 934, 938, 939, 1164, 1176, 1196, 1217, 1221, 1261, 1288, 1303, 1308, 1342, 1343, 1348], "q = (1/2, 1/2, 1/2)": [74, 75, 76, 83, 86, 97, 104, 105, 105, 107, 108, 120, 123, 129, 130, 136, 147, 151, 154, 157, 163, 165, 168, 175, 180, 183, 186, 190, 190, 201, 205, 209, 211, 216, 220, 227, 231, 234, 243, 244, 247, 254, 262, 272, 274, 279, 286, 288, 295, 300, 318, 338, 340, 348, 353, 354, 358, 373, 408, 435, 570, 578, 578, 584, 587, 592, 594, 596, 597, 618, 620, 623, 734, 748, 755, 757, 765, 775, 919, 923, 926, 937, 937, 942, 1167, 1184, 1194, 1220, 1236, 1245, 1288, 1301, 1324, 1327, 1335, 1352]}, "dispersion_cm-1": {"(ζ, 0, 0)": {"ζ = 0": [0, 0, 0, 92, 97, 100, 101, 105, 106, 110, 115, 123, 127, 131, 136, 147, 151, "…", 1309, 1311, 1312, 1318, 1333], "ζ = 1/4*": [38, 41, 71, 89, 94, 97, 98, 102, 104, 111, 121, 123, 125, 130, 136, "…", 1297, 1307, 1315, 1327, 1338], "ζ = 1/2": [66, 74, 74, 80, 92, 94, 95, 108, 110, 115, 120, 123, 124, 129, 133, "…", 1295, 1301, 1316, 1333, 1341]}, "(0, ζ, 0)": {"ζ = 0": [0, 0, 0, 92, 98, 100, 101, 105, 107, 110, 113, 123, 128, 131, 136, 147, 151, "…", 1311, 1312, 1318, 1321, 1351], "ζ = 1/4*": [37, 42, 69, 90, 93, 97, 98, 102, 108, 109, 119, 122, 128, 131, 134, "…", 1307, 1312, 1317, 1336, 1351], "ζ = 1/2": [65, 73, 75, 84, 88, 94, 97, 108, 112, 115, 121, 121, 124, 127, 136, "…", 1308, 1315, 1316, 1347, 1349]}, "(0, 0, ζ)": {"ζ = 0": [0, 0, 0, 92, 97, 100, 100, 105, 106, 110, 118, 123, 127, 131, 136, 147, 150, "…", 1311, 1312, 1318, 1321, 1352], "ζ = 1/4*": [36, 42, 68, 90, 94, 95, 98, 102, 109, 110, 119, 123, 127, 128, 138, "…", 1302, 1313, 1319, 1339, 1354], "ζ = 1/2": [66, 69, 76, 80, 90, 92, 97, 110, 110, 112, 120, 123, 123, 132, 133, 143, "…", 1298, 1313, 1322, 1347, 1356]}}, "density_of_states": {"bin_width_cm-1": 100, "percent_of_modes": [7, 23, 21, 9, 2, 9, 4, 6, 0, 6, 0, 3, 5, 5]}, "mean_frequency_cm-1": 470, "mean_frequency_by_element_cm-1": {"Sr": 136, "Y": 185, "Mn": 283, "B": 896, "O": 465}, "debye_temperature_of_the_mean_frequency_K": 902, "widest_gap_cm-1": 215, "branch_groups": [{"branches": 60, "range_cm-1": [0, 435], "kinetic_energy_percent": {"O": 55, "Sr": 30}}, {"branches": 12, "range_cm-1": [568, 631], "kinetic_energy_percent": {"O": 90}}, {"branches": 6, "range_cm-1": [734, 775], "kinetic_energy_percent": {"B": 77, "O": 23}}, {"branches": 6, "range_cm-1": [919, 942], "kinetic_energy_percent": {"O": 99}}, {"branches": 12, "range_cm-1": [1157, 1359], "kinetic_energy_percent": {"B": 73, "O": 27}}], "zero_point_energy_meV_per_atom": 87.4, "vibrational_free_energy_meV_per_atom": {"50 K": 87, "100 K": 86, "200 K": 76, "298 K": 60, "600 K": -21, "1000 K": -181}, "vibrational_entropy_J_per_K_mol_atoms": {"50 K": 1.2, "100 K": 5.0, "200 K": 12.6, "298 K": 18.8, "600 K": 32.4, "1000 K": 43.9}, "isochoric_heat_capacity_J_per_K_mol_atoms": {"50 K": 3.0, "100 K": 8.1, "200 K": 13.8, "298 K": 17.0, "600 K": 21.6, "1000 K": 23.5}, "isochoric_specific_heat_at_298_K_J_per_g_K": 0.531, "mean_on_site_force_constant_N_per_m": {"Sr": 115, "Y": 237, "Mn": 320, "B": 614, "O": 299}, "rms_displacement_along_one_axis_at_298_K_Å": {"Sr": 0.085, "Y": 0.074, "Mn": 0.069, "B": 0.078, "O": 0.093}, "rms_displacement_along_one_axis_at_0_K_Å": {"Sr": 0.041, "Y": 0.037, "Mn": 0.038, "B": 0.053, "O": 0.06}, "rms_displacement_by_axis_at_298_K_Å": {"Sr": {"a": 0.085, "b": 0.085, "c": 0.087}, "Y": {"a": 0.076, "b": 0.074, "c": 0.074}, "Mn": {"a": 0.068, "b": 0.067, "c": 0.075}, "B": {"a": 0.079, "b": 0.078, "c": 0.079}, "O": {"a": 0.095, "b": 0.094, "c": 0.097}}}, "ground_state": {"method": "r²SCAN+U", "program": "dft", "energy_above_hull_meV_per_atom": 0, "magnetic_order": "ferromagnetic", "kind_of_order_is_decided_in_this_method": false}, "notes_on_the_results": {"notes": ["The zone's boundary is listed only where a wave doubles the cell. The softest mode there has 71% of its kinetic energy on Sr and 19% on O. Sr moves furthest.", "The forces are those of its calculated ferromagnetic order at 0 K.", "Its d or f orbitals are ordered, and how its modes split depends on which of their states the search found.", "The remaining notes are on the crystal's structure and ground state.", "The crystal's relaxation began in space group R-3 with 32 atoms in the primitive cell, and didn't keep that symmetry.", "The magnetic order is undecided, since the lowest states are too close to rank with confidence. The spins lie 7.6 Å or more apart and hardly couple, so they would be paramagnetic at all but the lowest temperatures.", "The gap depends on the order: in r²SCAN+U and on the same k-points, another state, with opposed spins and no net moment, has a gap that is 0.07 eV wider."]}, "run_times": {"this_property": ["r²SCAN+U single point, 448 runs (spin-polarised): from 34 s (32 atoms, 4×4×4 k-mesh) to 2.9 min (64 atoms, 32 k-points) on 16 vCPUs, summing to 11 h.", "PBEsol+U single point, 2 runs (32 atoms, 3×3×3 k-mesh, spin-polarised): 10 to 11 s each on 16 vCPUs (AMD EPYC).", "PBEsol+U search for the lowest filling of the orbitals (32 atoms, 8 k-points, spin-polarised, light settings): 14 s on 4 vCPUs (AMD EPYC).", "PBEsol+U relaxation, 2 runs (32 atoms, spin-polarised): 29 s (3×3×3 k-mesh, 9 steps) and 40 s (120 k-points, 2 steps) on 16 vCPUs (AMD EPYC).", "PBEsol+U single point with band energies, 3 runs (32 atoms, 120 k-points, spin-polarised): from 34 s (bands at 30 k-points) to 74 s (bands at 125 k-points) on 16 vCPUs (AMD EPYC), summing to 2.6 min.", "PBEsol+U DFPT permittivity and Born charges with their ground state (32 atoms, 4×4×4 k-mesh, 4×4×4 k-mesh for the field's response in a reduced basis, spin-polarised): 8.9 min on 16 vCPUs (AMD EPYC).", "phonopy, phonon spectrum and thermal properties from given force constants (32 atoms): 53 s on 4 vCPUs (Intel Xeon).", "phonopy, phonon density of states from given force constants (32 atoms): 16 s on 4 vCPUs (Intel Xeon).", "phonopy, phonon dispersion from given force constants (32 atoms): 2 s on 4 vCPUs (Intel Xeon).", "Together these used 182 vCPU-hours."]}}